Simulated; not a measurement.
{"formula": "Ru2MnGe", "space_group": "Fm-3m", "property": "relaxed structure and ground state", "method": {"name": "r²SCANh", "program": "dft", "in_general": "The crystal is relaxed with density functional theory in a plane-wave PAW code, using r²SCANh, a hybrid of r²SCAN with a tenth of exact exchange, with spin. DFT starts from a learned potential's guess (PET-MAD or PET-OMat) where that lies near the starting structure, and from the starting structure too where the guess goes far. A few collinear magnetic orders are tried wherever a moment survives, and the relaxation keeps the starting symmetry unless such an order lowers it. All this is at 0 K, for perfectly ordered crystals, without zero-point energy, spin–orbit coupling, a Hubbard U or long-range dispersion forces. Here r²SCAN relaxes each crystal first and searches its magnetic orders. r²SCANh then relaxes it again on a coarser k-mesh, and its energy is corrected to the usual mesh by the change that r²SCAN shows between the two. That leaves an error of about 2 meV per atom in an insulator, and up to 20 in a metal. Where both functionals give a crystal no moments and a gap of over 0.15 eV, and r²SCAN shows that the coarser mesh displaces its structure, that is corrected in the same way.", "caveats": ["In a magnetic alloy or element, r²SCANh has several states of the d orbitals, and one of lower symmetry may lie below this one. In our tests in HSE06 one did in four of eight such metals, by 0.04 to 0.21 eV per atom. Opposed spins can themselves lower the symmetry and reach such a state, so the difference between the two orders may be off by as much."]}, "notes": ["In a magnetic alloy or element, r²SCANh has several states of the d orbitals, and one of lower symmetry may lie below this one. In our tests in HSE06 one did in four of eight such metals, by 0.04 to 0.21 eV per atom. Opposed spins can themselves lower the symmetry and reach such a state, so the difference between the two orders may be off by as much.", "r²SCANh began from r²SCAN's result, and ran on a coarser k-mesh. Its energy is corrected to the usual mesh by the change that r²SCAN shows between the two, which in a metal leaves it uncertain by 5 to 20 meV per atom."], "structure": {"cell": {"a": 5.967}, "sites": [["Ru", "8c", 0.25, 0.25, 0.25], ["Mn", "4a", 0, 0, 0], ["Ge", "4b", 0.5, 0.5, 0.5]], "relaxed_in": "r²SCANh", "starting_structure": "a calculated one from the Materials Cloud three-dimensional crystals database, as copied in the data set Massive Atomic Diversity", "before_relaxation": {"space_group": "Fm-3m", "cell": {"a": 5.924}, "sites": [["Ru", "8c", 0.25, 0.25, 0.25], ["Mn", "4a", 0, 0, 0], ["Ge", "4b", 0.5, 0.5, 0.5]]}}, "values": {"volume_Å3_per_atom": 13.28, "density_g_per_cm3": 10.31, "formation_energy_eV_per_atom": -0.396, "band_gap_eV": 0.0, "magnetic_order": "antiferromagnetic", "net_spin_moment_μB_per_formula_unit": 0.0, "largest_atomic_spin_moment_μB": 3.64}, "notes_on_the_results": {"notes": ["Relaxed Ru₂MnGe: space group Fm-3m, 4 atoms in the primitive cell, 13.28 Å³ per atom, 10.31 g/cm³", "Neighbours: Ru has 4 Ge at 2.58 Å, 4 Mn at 2.58 Å and 6 Ru at 2.98 Å. Mn has 8 Ru at 2.58 Å and 6 Ge at 2.98 Å. Ge has 8 Ru at 2.58 Å and 6 Mn at 2.98 Å.", "Formation energy: −0.396 eV per atom, from hcp Ru (space group P6_3/mmc), antiferromagnetic δ-Mn (space group Im-3m, not its usual form) and Ge (space group Fd-3m).", "Magnetism: antiferromagnetic, with no net moment. Spins are opposed in half of the Mn–Mn pairs at 4.22 Å and in all at 5.97 Å. The spins form alternating (111) layers, 3.4 Å apart. The moments within atomic spheres, whose radii are about 0.4 of each atom's shortest bond and so grow with it, are Ru ±0.06, Mn ±3.64 μB. r²SCAN searched the magnetic orders from four collinear starts, and its best with opposed spins was then relaxed in r²SCANh, as were parallel spins. In r²SCANh it lies 136 meV per Mn below them, give or take 80 on these k-meshes. In r²SCAN itself, the best order with opposed spins lies 77 meV per Mn below parallel spins.", "r²SCAN had relaxed the crystal to 13.31 Å³ per atom.", "Band gap (r²SCANh): none, so it is a metal."]}, "run_times": {"this_calculation": ["r²SCAN single point, 12 runs (spin-polarised): from 3 s (4 atoms, 6×6×6 k-mesh) to 16 s (8 atoms, 864 k-points) on 4 vCPUs (AMD EPYC), summing to 94 s.", "r²SCAN relaxation (4 atoms, 9×9×9 k-mesh, spin-polarised, 4 steps): 8 s on 4 vCPUs (AMD EPYC).", "r²SCAN relaxation, 2 runs (spin-polarised, 5 steps): 9 s (4 atoms, 16×16×16 k-mesh) and 10 s (8 atoms, 392 k-points) on 16 vCPUs (AMD EPYC).", "r²SCANh single point, 4 runs (spin-polarised): from 53 s (4 atoms, 8×8×8 k-mesh) to 2.7 min (8 atoms, 256 k-points) on 16 vCPUs, summing to 7.5 min.", "r²SCANh relaxation, 2 runs (spin-polarised, 4 steps): 2.7 min (4 atoms, 8×8×8 k-mesh) and 4.8 min (8 atoms, 256 k-points) on 16 vCPUs (AMD EPYC).", "Together these used 4.2 vCPU-hours."]}}